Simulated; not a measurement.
{"formula": "Ca2CdIrO6", "space_group": "R-3", "property": "band gap", "method": {"name": "HSE06, without phonons or spin–orbit coupling", "program": "dft", "known_error": "In our one test on a magnet of a 4d or 5d metal HSE06's gap was about 2 eV wider than the measured one, and in 44 magnetic insulators of 3d metals it missed by 0.7 eV on average."}, "notes": ["Whether the gap is direct is judged in the zone of the magnetic cell, which is twice as large as the crystal's primitive cell and folds its bands.", "Spin–orbit coupling, which is left out, may change this gap.", "The remaining notes are on the crystal's structure and ground state.", "The magnetic orders were compared without spin–orbit coupling, which is strong on Ir, and can change which is lowest.", "r²SCAN can choose the wrong magnetic order, or give one to a crystal that really has none."], "caution": "The crystal's structure or ground state is in some doubt; see the notes after the results.", "structure": {"cell": {"a": 5.752, "c": 13.482}, "sites": [["Ca", "6c", 0, 0, 0.2683], ["Cd", "3a", 0, 0, 0], ["Ir", "3b", 0, 0, 0.5], ["O", "18f", 0.0413, 0.2908, 0.5832]], "relaxed_in": "r²SCAN", "starting_structure": "a calculated one, made by putting other elements into a structure from the Materials Project or the Crystallography Open Database and relaxing it with the learned potential PET-OMat"}, "values": {"band_gap_eV": 1.88, "gap_type": "indirect", "least_direct_gap_eV": 1.97, "band_gap_with_spin_orbit_eV": null}, "ground_state": {"method": "r²SCAN", "program": "dft", "energy_above_hull_meV_per_atom": 31, "band_gap_eV": 0.75, "band_gap_with_spin_orbit_eV": 0.62, "magnetic_order": "antiferromagnetic", "kind_of_order_is_decided_in_this_method": false}, "notes_on_the_results": {"notes": ["HSE06 with spin–orbit coupling isn't set up here for magnets. The change that the coupling makes in r²SCAN would leave a gap of 1.75 eV, but what it does to this partly filled shell there needn't hold in HSE06.", "The remaining notes are on the crystal's structure and ground state.", "The magnetic order is undecided, since the states that were compared may fill their orbitals differently."]}, "run_times": {"this_property": ["HSE06 single point with band energies (20 atoms, 36 k-points, bands at 6 k-points, spin-polarised): 77 s on 16 vCPUs (Intel Xeon)."]}}